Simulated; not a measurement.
{"formula": "Bi2Sb2Po3Se3", "space_group": "R3m", "property": "orbital make-up of the electronic states", "method": {"name": "r²SCAN+rVV10, with Löwdin's projections of the states", "program": "our DFT code", "known_error": "In our tests on 61 crystals, our DFT code and VASP agreed within 0.05 eV on a centre and 1 point on a share nine times in ten, but another choice of orbitals often changes a share by 10 to 60% of itself, and typically moves a centre by 0.1 eV, or by 0.3 for an early metal's d and 0.7 for a metal's p."}, "notes": ["Our DFT code projects the states on free atoms' orbitals, made orthogonal by Löwdin's method, and our own script averages over energy, so counts and shares are approximate.", "A shell's centre is the mean energy of the middle 80% of its filled states, over all its element's atoms, and its marks are the means around their 10% and 90% points. Its count includes its share of the bonds, so a formally empty shell has one too.", "Energies are from the valence-band top, and states are counted down to −17 eV. A shell may have gaps between its marks, so its centre is a mean and needn't be a level. Weight in a distant band can pull a mark far out, and the centre too.", "The shares of the highest filled and the lowest empty state are means over any states that are degenerate with them. Those within 0.3 eV can differ, since a flatter band nearby can outweigh that state.", "The rest of the states lies in shells that aren't named, such as most elements' outer s, or in no orbital, as between the atoms.", "These states are calculated without spin–orbit coupling, which would split Bi 6p, Po 6p, Sb 5p and Se 4p, and could mix or swap the make-up of the band edges.", "The remaining notes are on the crystal's structure and ground state.", "Nearly all the compounds of Po from which the hull is built are copies of like elements' compounds, so a missing competing phase is likelier than usual.", "Without spin–orbit coupling, the gap in r²SCAN+rVV10 of a compound of Pb, Bi or Po can be far wider than the real one, as it is in PbTe and Bi₂Te₃.", "With spin–orbit coupling a gap in r²SCAN+rVV10 is usually too narrow, so it needn't be nearer the real one than the gap without."], "structure": {"cell": {"a": 4.27, "c": 60.259}, "sites": [["Bi", "3a", 0, 0, 0], ["Bi", "3a", 0, 0, 0.4948], ["Sb", "3a", 0, 0, 0.1015], ["Sb", "3a", 0, 0, 0.6065], ["Po", "3a", 0, 0, 0.1931], ["Po", "3a", 0, 0, 0.4052], ["Po", "3a", 0, 0, 0.9099], ["Se", "3a", 0, 0, 0.3031], ["Se", "3a", 0, 0, 0.6918], ["Se", "3a", 0, 0, 0.7983]], "relaxed_in": "r²SCAN+rVV10", "starting_structure": "a guess, made by putting other elements into another crystal's structure, with its cell estimated from like compounds, by learned potentials and a fit to DFT's volumes"}, "values": {"filled_shells": {"Bi 6s": {"electrons_per_atom": 2.0, "centre_eV": -10.72, "lower_mark_eV": -13.8, "upper_mark_eV": -4.7}, "Bi 6p": {"electrons_per_atom": 2.5, "centre_eV": null, "lower_mark_eV": null, "upper_mark_eV": -1.6}, "Sb 5s": {"electrons_per_atom": 1.9, "centre_eV": -8.7, "lower_mark_eV": -11.7, "upper_mark_eV": -2.0}, "Sb 5p": {"electrons_per_atom": 2.7, "centre_eV": null, "lower_mark_eV": null, "upper_mark_eV": -1.5}, "Po 6p": {"electrons_per_atom": 4.1, "centre_eV": -2.44, "lower_mark_eV": -5.6, "upper_mark_eV": -0.7}, "Se 4p": {"electrons_per_atom": 4.6, "centre_eV": -2.79, "lower_mark_eV": -5.6, "upper_mark_eV": -0.9}}, "shares_within_0.3_eV_of_the_valence_band_top_percent": {"Po 6p": 45, "Se 4p": 27, "Sb 5s": 9, "Sb 5p": 8, "Bi 6p": 3, "Bi 6s": 3, "the rest": 3}, "shares_within_0.3_eV_of_the_conduction_band_bottom_percent": {"Bi 6p": 34, "Po 6p": 26, "Sb 5p": 16, "Se 4p": 7, "Sb 5s": 4, "Bi 6s": 1, "the rest": 11}, "shares_of_the_highest_filled_state_percent": {"Po 6p": 38, "Se 4p": 25, "Sb 5p": 15, "Sb 5s": 7, "Bi 6s": 5, "Bi 6p": 4, "the rest": 6}, "shares_of_the_lowest_empty_state_percent": {"Po 6p": 39, "Bi 6p": 23, "Se 4p": 11, "Sb 5s": 10, "Sb 5p": 5, "Bi 6s": 2, "the rest": 10}}, "ground_state": {"method": "r²SCAN+rVV10", "program": "our DFT code", "energy_above_hull_meV_per_atom": 1, "magnetic_order": "none"}, "notes_on_the_results": {"notes": ["Part of Bi 6p lies far down, among the s bands, which pull its lower mark down to −10.1 eV, and can pull its centre too, which comes out at −3.77 eV, so neither is given as a value.", "Part of Sb 5p lies far down, among the s bands, which pull its lower mark down to −9.0 eV, and can pull its centre too, which comes out at −3.55 eV, so neither is given as a value.", "The remaining notes are on the crystal's structure and ground state.", "Spin–orbit coupling takes the ground state's density of states at the Fermi level from 0.00 to 0.05 per eV per atom."]}, "run_times": {"this_property": ["Our DFT code, r²SCAN+rVV10 single point with density of states (10 atoms, 8×8×8 k-mesh, 15×15×15 k-mesh for the density of states): 77 s on 16 vCPUs (AMD EPYC)."]}}